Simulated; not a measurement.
{"formula": "Ba3LaZn4", "space_group": "P4/mmm", "property": "Bader charges", "method": {"name": "r²SCAN, with Bader's analysis of the density", "program": "our DFT code", "known_error": "In our tests on over 100 crystals, our DFT code's and VASP's mean charges of an element differed by 0.01 e in the median, and by about 0.3 e at most, in perchlorates, where our DFT code's match a calculation with all the electrons."}, "notes": ["A Bader charge is not an oxidation state: in a salt it's usually smaller, and in an alloy it also counts how the atoms share the space.", "Our own script averages the atoms' charges, and gives any maximum of the density on a bond between two like atoms of a non-metal or metalloid to those atoms.", "Electrons between the atoms, as in an electride, count as an atom's unless the density has a maximum there."], "caution": "The crystal's structure or ground state is in some doubt; see the notes after the results.", "structure": {"cell": {"a": 3.986, "c": 15.989}, "sites": [["Ba", "1a", 0, 0, 0], ["Ba", "2g", 0, 0, 0.2598], ["La", "1b", 0, 0, 0.5], ["Zn", "2h", 0.5, 0.5, 0.1268], ["Zn", "2h", 0.5, 0.5, 0.4015]], "relaxed_in": "r²SCAN", "starting_structure": "a calculated one from the Alexandria database"}, "values": {"mean_charges_e": {"Ba": 1.04, "La": 1.14, "Zn": -1.06}, "mean_basin_volumes_Å3": {"Ba": 30.9, "La": 26.8, "Zn": 33.6}}, "ground_state": {"method": "r²SCAN", "program": "our DFT code", "energy_above_hull_meV_per_atom": 55, "magnetic_order": "ferromagnetic", "kind_of_order_is_decided_in_this_method": false}, "notes_on_the_results": {"notes": ["The remaining notes are on the crystal's structure and ground state.", "The magnetic order is undecided, since a rougher run with opposed spins, which are slight within the atomic spheres, ended near or below parallel spins and wasn't followed up. DFT often gives a metal weak moments that the real one lacks, so this one's may not be real."]}, "run_times": {"this_property": ["Our DFT code, r²SCAN single point with Bader charges (8 atoms, 324 k-points, spin-polarised): 72 s on 4 vCPUs (AMD EPYC)."]}}